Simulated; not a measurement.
{"material": "YVB4", "space_group": "Pbam (55)", "method": "Plane-wave PAW DFT in our DFT code, on a perfect, fully ordered crystal, which may really be disordered, or stable only at another pressure or temperature. The main method, r²SCAN, relaxed it at 0 K within its space group, and searched its primitive cell for a lower electronic or magnetic state. Its Fermi surface is in r²SCAN, PBEsol, LAK (the meta-GGA of Lebeda, Aschebrock and Kümmel), HSE06 and r²SCAN with spin–orbit coupling, all from that structure and any moments, with no further search. Spin–orbit coupling is left out unless it's named. The interpolated bands were cut into sheets at a row of energies, for a thermal mean at 295 K, and Chambers's formula was summed over the electrons' semiclassical orbits on them, without magnetic breakdown. Except in any section on phonons, the scattering isn't calculated. Every state is assumed to have either the same mean free path λ or the same relaxation time, whose size then cancels from the weak-field Hall coefficient. In r²SCAN with spin–orbit coupling the sheets are the program's coarser ones, since the run with the usual ones failed. The Hall tensors for assumed scattering in r²SCAN with spin–orbit coupling, at 295 K, and any bands' parts of them, come instead from further runs, in which our own code summed the weak-field limit of Chambers's formula over the sheets' triangles, with no orbits. Those sheets were cut at the usual accuracy.", "definitions": "The Hall tensor R is that of E = (R B) × J, and is negative for electrons. Its mean is a third of its trace. The Hall density is 1/|eR|, from that mean, and counts the carriers only for a single round pocket. ρλ is the resistivity times an equal path, and its mean is that of the mean conductivity. The Hall mobility is the size of the mean R over the mean resistivity, so in an anisotropic metal it mixes directions. It's left out where the anisotropy is extreme, or puts it above the mobility for every choice of axes. The ballistic conductance is per area of the named plane. x lies along a, y in the plane of a and b, and z at right angles to both.", "tests": "Our tests, as shares of a Hall tensor's largest component (or of 0.5e-10 m³/C, if that is more), for assumed scattering: in the main method, finer meshes and sheets moved about 4,000 metals' tensors at 0 K by a median 0.3%, about one in 100 by over 10%, and the worst by 56%. Our own sum over the triangles stands in for the orbits where the usual sheets failed, where ρλ differs over tenfold between directions, or where the tensors at 0 and 295 K lie very far apart. In PBEsol, VASP with BoltzTraP2 repeated 131 cells of up to 8 atoms within a median 2.5% for equal paths and 5% for equal times, though a tenth were over about 20% off, and the worst 73%. The finer settings moved the mean transverse magnetoresistance at 100 T nm by a median 0.3% of itself and up to 20%, where it's over 0.001%. HSE06's k-mesh is twice as coarse as the others', and neither it nor the phonons' meshes were tested.", "lab_check": "Our Hall coefficients missed their lab check, which was fixed beforehand for equal paths. In 15 nonmagnetic compounds at room temperature, two of them silicides and none an aluminide, the main method's differed from the measured ones by a median 59%, with one sign wrong, and 5 of 14 elements' signs were wrong too. For equal times the compounds' differed by 57%, with no sign wrong. With the phonons' own scattering they differed by 39%, with no sign wrong, in the 14 that gave a value. Most of the measurements are of films or were read off figures, and three doubtful ones were left out. Other studies of three of our worst misses, which we looked for only afterwards, differ from those used by up to tenfold and lie nearer to ours, so these figures may overstate our errors up to twofold.", "series": ["Crystals in Pbam with 4+4+4+4 B, 4 Y and 4 X in the primitive cell: Hall coefficients"], "doubts": ["Some of these results are doubtful; see the notes after them."], "with_the_phonons'_scattering": "Its phonons weren't calculated, so its stability is unchecked too.", "Hall_coefficient_at_295_K_for_assumed_scattering_1e-10_m3_C": {"r²SCAN": {"equal_mean_free_paths": {"field along a": -27.2, "field along b": -20.3, "field along c": 20.0, "mean": -9.18}, "equal_relaxation_times": {"field along a": -32.0, "field along b": -24.1, "field along c": 13.8, "mean": -14.1}}, "PBEsol": {"equal_mean_free_paths": {"field along a": -26.9, "field along b": -18.3, "field along c": 26.9, "mean": -6.11}, "equal_relaxation_times": {"field along a": -31.6, "field along b": -24.1, "field along c": 16.6, "mean": -13.0}}, "LAK": {"equal_mean_free_paths": {"field along a": -24.9, "field along b": -19.9, "field along c": 18.2, "mean": -8.87}, "equal_relaxation_times": {"field along a": -29.3, "field along b": -22.7, "field along c": 12.5, "mean": -13.2}}, "HSE06": {"equal_mean_free_paths": {"field along a": -24.5, "field along b": -21.1, "field along c": 24.5, "mean": -7.04}, "equal_relaxation_times": {"field along a": -37.0, "field along b": -29.5, "field along c": 18.7, "mean": -15.9}}, "r²SCAN with spin–orbit coupling": {"equal_mean_free_paths": {"field along a": -27.2, "field along b": -19.7, "field along c": 20.2, "mean": -8.89}, "equal_relaxation_times": {"field along a": -31.5, "field along b": -23.5, "field along c": 14.3, "mean": -13.6}}}, "its_mean_for_equal_paths": {"sign": "All 5 methods with a value have it negative, though they share that assumption.", "range_across_methods_1e-10_m3_C": 3.07, "as_percent_of_their_mean_size": 38.0}, "from_that_mean": {"r²SCAN": {"sign": "as of electrons", "Hall_density_1e22_per_cm3": 0.68, "Hall_density_per_atom": 0.068, "Hall_mobility_for_each_nm_of_path_cm2_V_s": 2.13}, "PBEsol": {"sign": "as of electrons", "Hall_density_1e22_per_cm3": 1.02, "Hall_density_per_atom": 0.102, "Hall_mobility_for_each_nm_of_path_cm2_V_s": 1.48}, "LAK": {"sign": "as of electrons", "Hall_density_1e22_per_cm3": 0.704, "Hall_density_per_atom": 0.0704, "Hall_mobility_for_each_nm_of_path_cm2_V_s": 2.11}, "HSE06": {"sign": "as of electrons", "Hall_density_1e22_per_cm3": 0.887, "Hall_density_per_atom": 0.0887, "Hall_mobility_for_each_nm_of_path_cm2_V_s": 1.44}, "r²SCAN with spin–orbit coupling": {"sign": "as of electrons", "Hall_density_1e22_per_cm3": 0.702, "Hall_density_per_atom": 0.0702, "Hall_mobility_for_each_nm_of_path_cm2_V_s": 2.05}}, "by_band_in_r²SCAN_for_equal_paths": {"about": "The bands near the Fermi level, upwards in energy, but for those with next to no part. Two that a screw axis sticks together on a face of the zone count as one.", "bands": [{"percent_of_the_conductivity": 43.6, "part_of_the_mean_Hall_coefficient_1e-10_m3_C": 16.8}, {"percent_of_the_conductivity": 56.4, "part_of_the_mean_Hall_coefficient_1e-10_m3_C": -26.0}]}, "magnetoresistance": {"about": "The rise of the resistivity in a field, in % and to no finer than 0.001, for equal paths. It depends only on the field times the path. A mean is over fields and currents along x, y and z. These values have no lab check.", "transverse_mean": {"r²SCAN": {"100 T nm": 3.5, "1000 T nm": 110.0}, "PBEsol": {"100 T nm": 3.4, "1000 T nm": 100.0}, "LAK": {"100 T nm": 3.4, "1000 T nm": 110.0}, "HSE06": {"100 T nm": 4.3, "1000 T nm": 130.0}, "r²SCAN with spin–orbit coupling": {"100 T nm": 3.7, "1000 T nm": 110.0}}, "longitudinal_mean": {"r²SCAN": {"100 T nm": 1.7, "1000 T nm": 26.0}, "PBEsol": {"100 T nm": 1.6, "1000 T nm": 25.0}, "LAK": {"100 T nm": 1.7, "1000 T nm": 26.0}, "HSE06": {"100 T nm": 2.2, "1000 T nm": 28.0}, "r²SCAN with spin–orbit coupling": {"100 T nm": 1.5, "1000 T nm": 22.0}}, "in_r²SCAN_at_100_T_nm": {"field along x": {"current along x": 2.8, "current along y": 3.9, "current along z": 5.4}, "field along y": {"current along x": 3.7, "current along y": 0.97, "current along z": 3.0}, "field along z": {"current along x": 3.3, "current along y": 1.4, "current along z": 1.2}}}, "Fermi_surface": {"r²SCAN": {"rho_lambda_1e-16_ohm_m2": {"along a": 73.0, "along b": 41.4, "along c": 31.6, "mean": 43.2}, "mean_speed_1e5_m_s": 3.03, "ballistic_conductance_1e15_S_m2": {"(001)": 0.207, "(100)": 0.121, "(010)": 0.173, "(110)": 0.137, "(101)": 0.191, "(011)": 0.206, "(111)": 0.192}}, "PBEsol": {"rho_lambda_1e-16_ohm_m2": {"along a": 64.7, "along b": 38.4, "along c": 32.3, "mean": 41.4}, "mean_speed_1e5_m_s": 2.82, "ballistic_conductance_1e15_S_m2": {"(001)": 0.206, "(100)": 0.131, "(010)": 0.183, "(110)": 0.149, "(101)": 0.193, "(011)": 0.207, "(111)": 0.195}}, "LAK": {"rho_lambda_1e-16_ohm_m2": {"along a": 70.1, "along b": 40.1, "along c": 31.0, "mean": 42.0}, "mean_speed_1e5_m_s": 3.07, "ballistic_conductance_1e15_S_m2": {"(001)": 0.212, "(100)": 0.126, "(010)": 0.178, "(110)": 0.142, "(101)": 0.196, "(011)": 0.211, "(111)": 0.196}}, "HSE06": {"rho_lambda_1e-16_ohm_m2": {"along a": 75.8, "along b": 57.9, "along c": 32.5, "mean": 49.0}, "mean_speed_1e5_m_s": 3.74, "ballistic_conductance_1e15_S_m2": {"(001)": 0.197, "(100)": 0.114, "(010)": 0.135, "(110)": 0.12, "(101)": 0.182, "(011)": 0.193, "(111)": 0.179}}, "r²SCAN with spin–orbit coupling": {"rho_lambda_1e-16_ohm_m2": {"along a": 73.4, "along b": 41.6, "along c": 31.8, "mean": 43.4}, "mean_speed_1e5_m_s": 3.0, "ballistic_conductance_1e15_S_m2": {"(001)": 0.206, "(100)": 0.12, "(010)": 0.17, "(110)": 0.137, "(101)": 0.19, "(011)": 0.205, "(111)": 0.191}}}, "at_0_K": {"Hall_coefficient_1e-10_m3_C": {"r²SCAN": {"equal_mean_free_paths": {"field along a": -29.7, "field along b": -21.1, "field along c": 20.8, "mean": -10.0}, "equal_relaxation_times": {"field along a": -36.0, "field along b": -24.6, "field along c": 14.3, "mean": -15.4}}, "PBEsol": {"equal_mean_free_paths": {"field along a": -31.1, "field along b": -17.2, "field along c": 38.4, "mean": -3.3}, "equal_relaxation_times": {"field along a": -37.6, "field along b": -24.6, "field along c": 16.6, "mean": -15.2}}, "LAK": {"equal_mean_free_paths": {"field along a": -26.8, "field along b": -20.8, "field along c": 19.3, "mean": -9.4}, "equal_relaxation_times": {"field along a": -32.9, "field along b": -23.3, "field along c": 13.1, "mean": -14.4}}, "HSE06": {"equal_mean_free_paths": {"field along a": -40.3, "field along b": -27.6, "field along c": 23.3, "mean": -14.8}, "equal_relaxation_times": {"field along a": -52.8, "field along b": -34.0, "field along c": 17.4, "mean": -23.1}}, "r²SCAN with spin–orbit coupling": {"equal_mean_free_paths": {"field along a": -29.8, "field along b": -20.9, "field along c": 21.1, "mean": -9.88}, "equal_relaxation_times": {"field along a": -36.0, "field along b": -24.4, "field along c": 14.7, "mean": -15.3}}}, "largest_change_of_a_component_with_finer_meshes_and_sheets_in_r²SCAN": {"equal_mean_free_paths": {"1e-10_m3_C": 0.1, "percent_of_the_largest_component": 0.3}, "equal_relaxation_times": {"1e-10_m3_C": 0.055, "percent_of_the_largest_component": 0.2}}}, "copper_calculated_likewise": {"Hall_coefficient_at_295_K_1e-10_m3_C": {"with_the_phonons'_scattering": {"r²SCAN": -0.399, "PBEsol": -0.389, "RPBE": -0.477}, "equal_mean_free_paths": {"r²SCAN": -0.357, "PBEsol": -0.358, "LAK": -0.35, "HSE06": -0.375}, "equal_relaxation_times": {"r²SCAN": -0.452, "PBEsol": -0.453, "LAK": -0.444, "HSE06": -0.472}}, "transverse_magnetoresistance_at_100_T_nm_percent": {"r²SCAN": 0.027, "PBEsol": 0.027, "LAK": 0.027, "HSE06": 0.028}}, "structure_in_r²SCAN": {"conventional_cell": {"lengths_A": [6.0034, 11.6196, 3.4396], "angles_deg": [90.0, 90.0, 90.0]}, "primitive_vectors_A": [[6.0034, 0.0, 0.0], [0.0, 11.6196, 0.0], [0.0, 0.0, 3.4396]], "fractional_sites": [["Y", 0.1239, 0.1515, 0.0], ["Y", 0.8761, 0.8485, 0.0], ["Y", 0.3761, 0.6515, 0.0], ["Y", 0.6239, 0.3485, 0.0], ["V", 0.1266, 0.4174, 0.0], ["V", 0.8734, 0.5826, 0.0], ["V", 0.3734, 0.9174, 0.0], ["V", 0.6266, 0.0826, 0.0], ["B", 0.0233, 0.6918, 0.5], ["B", 0.9767, 0.3082, 0.5], ["B", 0.4767, 0.1918, 0.5], ["B", 0.5233, 0.8082, 0.5], ["B", 0.1144, 0.5473, 0.5], ["B", 0.8856, 0.4527, 0.5], ["B", 0.3856, 0.0473, 0.5], ["B", 0.6144, 0.9527, 0.5], ["B", 0.1364, 0.9675, 0.5], ["B", 0.8636, 0.0325, 0.5], ["B", 0.3636, 0.4675, 0.5], ["B", 0.6364, 0.5325, 0.5], ["B", 0.2147, 0.8147, 0.5], ["B", 0.7853, 0.1853, 0.5], ["B", 0.2853, 0.3147, 0.5], ["B", 0.7147, 0.6853, 0.5]]}, "notes_on_the_results": {"doubts": ["In r²SCAN its bands' parts of the mean Hall coefficient for equal paths nearly cancel, so unequal scattering could change even its sign.", "In r²SCAN its ρλ differs 2.3-fold between directions, so a polycrystal's Hall coefficient can lie far from this mean."]}, "run_times": ["r²SCAN relaxation of the crystal, with a search for lower electronic states, in our DFT code (24 atoms): 152 s on 32 vCPUs (AMD EPYC).", "r²SCAN Fermi sheets at 295 K, with their orbits in a magnetic field, in our DFT code (24 atoms): 213 s on 16 vCPUs (Intel Xeon).", "r²SCAN Fermi sheets at 0 K, with their orbits in a magnetic field, in our DFT code, 2 runs (24 atoms): 46 to 56 s each on 16 vCPUs (AMD EPYC).", "PBEsol Fermi sheets at 295 K, with their orbits in a magnetic field, in our DFT code (24 atoms): 320 s on 16 vCPUs (Intel Xeon).", "PBEsol Fermi sheets at 0 K, with their orbits in a magnetic field, in our DFT code (24 atoms): 39 s on 16 vCPUs (Intel Xeon).", "LAK Fermi sheets at 295 K, with their orbits in a magnetic field, in our DFT code (24 atoms): 153 s on 16 vCPUs (AMD EPYC).", "LAK Fermi sheets at 0 K, with their orbits in a magnetic field, in our DFT code (24 atoms): 59 s on 16 vCPUs (AMD EPYC).", "HSE06 Fermi sheets at 295 K, with their orbits in a magnetic field, in our DFT code (24 atoms): 625 s on 16 vCPUs (Intel Xeon).", "HSE06 Fermi sheets at 0 K, with their orbits in a magnetic field, in our DFT code (24 atoms): 182 s on 16 vCPUs (Intel Xeon).", "r²SCAN with spin–orbit coupling Fermi sheets at 295 K, with their orbits in a magnetic field, in our DFT code, in which at least one calculation stopped for want of memory: 271 s on 16 vCPUs (AMD EPYC).", "r²SCAN with spin–orbit coupling Fermi sheets at 295 K, with their orbits in a magnetic field, in our DFT code (24 atoms): 74 s on 16 vCPUs (AMD EPYC).", "r²SCAN with spin–orbit coupling Fermi sheets at 0 K, with their orbits in a magnetic field, in our DFT code (24 atoms): 164 s on 16 vCPUs (AMD EPYC).", "r²SCAN with spin–orbit coupling Fermi sheets at 295 K, for the sum over their triangles, in our DFT code (24 atoms): 874 s on 16 vCPUs (Intel Xeon)."]}